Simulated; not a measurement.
{"formula": "Li2As", "space_group": "P-62c", "property": "relaxed structure and formation energy", "method": {"name": "r²SCAN", "program": "dft", "known_error": "On compounds other than oxides and halides in our tests, it missed measured formation enthalpies by 0.06 eV per atom and volumes by 1.6% on average. Its competing phases and elements may have used any of our builds. Put on one zero, their energies agreed within 0.13 meV per atom in nine of ten, but about one magnetic run in fifty ended in another state."}, "notes": ["A learned potential took the relaxation's first steps, and DFT finished it. No distortion of lower symmetry was looked for, except any that an order of spins or orbitals brings, so the crystal may be unstable against one.", "The hull is built from a list of measured and predicted phases of these elements, in the same method. Most of those were relaxed by a learned potential and then loosely by DFT, which in a few left the potential's cell as it was.", "The states at the Fermi level are averaged over about 0.1 eV.", "A label such as Li1 counts that element's sites, in the structure's order.", "The formation energy is relative to bcc Li and black As (not its usual form)."], "values": {"formation_energy_eV_per_atom": -0.74, "energy_above_hull_meV_per_atom": 0, "cohesive_energy_eV_per_atom": 2.75, "band_gap_eV": 0.0, "states_at_fermi_level_per_eV_per_atom": 0.17, "unenhanced_sommerfeld_coefficient_mJ_per_K2_per_mol_of_atoms": 0.4, "density_g_per_cm3": 3.15, "volume_Å3_per_atom": 15.59, "magnetic_order": "none", "dimensions_of_bonding": 3, "is_polar": false, "nearest_neighbours_Å": {"As–As": 2.58, "Li–As": 2.6}, "neighbours": {"Li1": "4 As (2 at 2.60 and 2 at 2.64 Å) [LiAs₄, with angles of 71, 108, 116 and 122°]", "Li2": "5 As (2 at 2.71, 1 at 2.74 and 2 at 2.83 Å) [distorted LiAs₅ square pyramid]", "As1": "9 Li (6 at 2.60 and 3 at 2.74 Å) and 2 As at 3.00 Å", "As2": "1 As at 2.58 Å and 9 Li (3 at 2.64, 3 at 2.71 and 3 at 2.83 Å)"}, "shortest_distances_of_other_pairs_Å": {"Li–Li": 2.86}, "lowest_mixture_of_other_formulas": [{"formula": "Li3As", "space_group": "P6_3/mmc", "share_of_atoms": 0.667, "formation_energy_eV_per_atom": -0.823, "structure_is_from": "the Materials Project"}, {"formula": "LiAs", "space_group": "P2_1/c", "share_of_atoms": 0.333, "formation_energy_eV_per_atom": -0.572, "structure_is_from": "the Materials Project"}], "energy_above_that_mixture_meV_per_atom": -1}, "structure": {"cell": {"a": 7.348, "c": 6.003}, "sites": [["Li", "6g", 0.2885, 0, 0], ["Li", "6h", 0.011, 0.6327, 0.25], ["As", "2b", 0, 0, 0.25], ["As", "4f", "1/3", "2/3", 0.5351]], "relaxed_in": "r²SCAN", "before_relaxation": {"source": "a guess, made by putting other elements into another crystal's structure, and relaxing or resizing it with learned potentials", "space_group": "P-62c", "cell": {"a": 7.332, "c": 6.052}, "sites": [["Li", "6g", 0.2892, 0, 0], ["Li", "6h", 0.0117, 0.6332, 0.25], ["As", "2b", 0, 0, 0.25], ["As", "4f", "1/3", "2/3", 0.5382]]}}, "notes_on_the_results": {"notes": ["Through its 4 As, Li1 shares edges with 8 Li, and corners with 16 Li (Li–As–Li 71 to 156°). Through its 5 As, Li2 shares edges with 12 Li, and corners with 16 Li (Li–As–Li 120 to 156°).", "Another structure of this formula, one from our own calculations in space group P321, lies 2 meV per atom above the crystal, which counts as a tie, and has nearly the same volume.", "The relaxed crystal is itself among the listed phases, one built by analogy with a form of Li₂Sb.", "No moments survive from a start with parallel spins.", "Its electrons could fill whole bands, but these overlap the next by at least 0.95 eV."]}, "run_times": {"relaxation_and_ground_state": ["The learned potential PET-MAD, first guess at the structure, which DFT may not use (18 atoms): 12 s on 4 vCPUs (AMD EPYC).", "r²SCAN single point, 4 runs (18 atoms): from 21 s (4×4×4 k-mesh, spin-polarised) to 36 s (392 k-points) on 4 vCPUs (Intel Xeon), summing to 1.9 min.", "r²SCAN relaxation, 2 runs (18 atoms, 6 steps): 6 s (150 k-points) and 10 s (392 k-points) on 16 vCPUs (AMD EPYC).", "r²SCAN single point with band energies (18 atoms, 189 k-points, bands at 92 k-points): 17 s on 16 vCPUs (Intel Xeon).", "Together these used 17 vCPU-minutes."]}}